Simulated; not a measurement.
{"formula": "BaMnSi", "space_group": "P4/nmm", "property": "plasma frequency and Fermi velocity", "method": {"name": "r²SCAN+rVV10", "program": "The DFT code and BoltzTraP2 26.3.1", "known_error": "In our tests on 28 metals, its plasma frequencies missed the measured ones by 13% in the median and were mostly too high, most of all in the magnets Fe and FeSn, at 1.7 and 2.6 times the measured."}, "notes": ["BoltzTraP2 interpolated the bands from 1144 irreducible k-points. The sums over the Fermi surface are at 300 K, without spin–orbit coupling. The plasma frequency is Drude's, unscreened. All electrons are taken to have one mean free path λ, which isn't calculated. Correlations that make electrons heavier are left out.", "These are the figures of the magnetic order that is given, and can change much with that order.", "The remaining notes are on the crystal's structure and ground state.", "r²SCAN+rVV10 can give a metal moments that are too large, or that the real one lacks, and can choose the wrong order.", "r²SCAN's large moments on Mn made several metals' volumes over 5% too large in our tests."], "caution": "Some of these results are doubtful; see the notes after them.", "values": {"plasma_frequency_eV": 0.89, "rms_fermi_velocity_1e5_m_per_s": 2.2, "resistivity_times_mean_free_path_1e-16_ohm_m2": 155, "lowest_plasma_frequency_eV": 0.29, "highest_plasma_frequency_eV": 1.07, "resistivity_times_mean_free_path_along_best_axis_1e-16_ohm_m2": 110, "resistivity_times_mean_free_path_along_worst_axis_1e-16_ohm_m2": 825}, "structure": {"origin_choice": 2, "cell": {"a": 4.41, "c": 7.863}, "sites": [["Ba", "2c", 0.25, 0.25, 0.3307], ["Mn", "2a", 0.75, 0.25, 0], ["Si", "2c", 0.25, 0.25, 0.8229]], "relaxed_in": "r²SCAN+rVV10", "starting_structure": "a calculated one from the Alexandria database"}, "ground_state": {"method": "r²SCAN+rVV10", "program": "dft", "energy_above_hull_meV_per_atom": 0, "magnetic_order": "antiferromagnetic"}, "notes_on_the_results": {"notes": ["The plasma frequency is 1.07 eV in the ab plane and 0.29 along c, with a root mean square of 0.89. On their own k-mesh, these sums have 0.16 states per eV and atom at the Fermi level.", "The resistivity times λ is 110 × 10⁻¹⁶ Ω m² in the ab plane and 825 along c, with a harmonic mean of 155.", "In this method it has few carriers, whose number rests on a slight overlap of the bands, so these figures are only rough.", "The remaining notes are on the crystal's structure and ground state.", "The crystal's relaxation moved far from the starting structure.", "The crystal's strongest bonds, judged by their lengths, formed layers before its relaxation, and now form a three-dimensional network."]}, "run_times": {"this_property": ["r²SCAN+rVV10 single point with band energies, 10 runs (12 atoms, 288 k-points, spin-polarised): from 16 s (bands at 40 k-points) to 72 s (bands at 320 k-points) on 16 vCPUs, summing to 6.6 min.", "BoltzTraP2, band interpolation and Boltzmann transport, 5 runs (12 atoms): from 2 s (16 bands, 40 irreducible k-points) to 11 s (18 bands, 1,144 irreducible k-points) on 4 vCPUs, summing to 22 s.", "Together these used 1.8 vCPU-hours."]}}